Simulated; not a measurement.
{"material": "amorphous SiO₂/largely crystalline HfO₂ with an oxide layer of 75% Ti and 25% Yb", "family": "dipole layers between amorphous silica and largely crystalline hafnia", "design": {"dopant": "Ti", "codopant": "Yb", "share": 25}, "added_cations_1e14_per_cm2": {"Ti": 5.44, "Yb": 1.81}, "method": "Learned potentials made this structure. NEP89 quenched the two films, and PET-MAD relaxed them, and then, with every mass set to 25 u, melted the middle of the stack at 5000 K, held it at 3200 K for 4.5 ps, cooled it to 1400 K in 9 ps and then to 100 K, and relaxed it. r²SCAN in VASP at 420 eV (PAW, Γ point, dipole correction) then relaxed it for up to 12 steps, towards 0.12 eV/Å. Atoms tagged 0 stayed where the potentials put them, and those tagged 2 moved as one body. A threshold shift is the vacuum step of a blank, which is the same stack with a layer of HfO₂, less this stack's. The learned potential is poor for open 4f shells, so it melted Lu in place of Yb, and only the DFT relaxation tells the two apart. There Yb is trivalent, with its 4f electrons held in the core, so their levels are left out of the gap. Our DFT code has no PAW file of Eu, Gd or Yb with 4f in the core, so VASP calculated these cells. The undoped ones are our DFT code's.", "check_against_measurements": "This method missed its check: for six elements, differences between mean shifts were 0.32 V off, where 0.25 was allowed and predicting no change gives 0.44. That supports a large change's direction, and not its size. The other quantities are unchecked. Measured with Ti alone, in other stacks: about +0.25 V for 1 nm of its oxide (Maeng et al., Applied Physics Letters 96, 082905, 2010). No measured shift was compared for Yb.", "limits": "There is no silicon channel, gate metal or fixed charge, and the layer was put at the interface by hand. The potentials have no explicit long-range electrostatics. PET-MAD's energies favour large dipoles more than r²SCAN's do, so it probably exaggerates differences between layers. The slab's free faces can set its gap. The melt's height is fixed by an assumed volume for each oxide, which the added thickness mostly repeats.", "note": "This is one small glass. Its step scatters from glass to glass by 0.6 to 1.2 V, depending on the layer, so only the mean of many is a prediction. A state's shares are of its weight inside VASP's PAW spheres, and another division would give other shares.", "zero_of_the_shifts": "The blank only adds HfO₂ to HfO₂, which should shift nothing, yet its vacuum step lies 0.26 ± 0.05 V from that of the stack with no layer, for an unknown cause. So the zero of these shifts is unsure by about that much, and those from the blank were mostly more negative than the measured ones. This layer's mean shift is negative from the blank and positive from the stack with no layer, so the calculation doesn't show which way it moves a threshold.", "threshold_shift_of_all_cells_V": {"mean": -0.087, "standard_error": 0.07, "cells": 126, "mean_from_the_stack_with_no_layer": 0.182}, "r2SCAN": {"vacuum_step_hafnia_less_silica_eV": -1.209, "slab_gap_eV": 3.181, "highest_filled_state_shares": {"O": 0.95, "Si": 0.0, "Hf": 0.05, "Yb": 0.0, "Ti": 0.0}, "lowest_empty_state_shares": {"O": 0.11, "Si": 0.0, "Hf": 0.04, "Yb": 0.01, "Ti": 0.84}, "threshold_shift_V": 0.064, "largest_force_left_eV_per_angstrom": 0.211, "dopants": {"Ti": {"effective_coordination_number": 4.25, "oxygen_bond_angstrom": 1.865, "share_of_its_oxygens_on_Si": 0.35, "share_of_its_oxygens_on_Hf": 0.65}, "Yb": {"effective_coordination_number": 4.9, "oxygen_bond_angstrom": 2.196, "share_of_its_oxygens_on_Si": 0.45, "share_of_its_oxygens_on_Hf": 0.73}}, "Si_O_Si_bridges": 41, "oxygens_on_one_Si": 14, "O_O_bonds": 0}, "structure_from_the_learned_potentials": {"cell_angstrom": [10.5, 10.5, 29.0], "elements": "O O O O O O O O O Si O O Si Si O Si Si Si O O O O O O O Si O O O O O Si O O O O O O O O O O Si Si Si O Si O O O Si O O O Si Si O O Si Si Si O Si O Si Si O O Si O Si Si O Hf O O Hf Hf Hf O O Hf Hf O O O O Hf O O O O Hf Hf Hf Hf Hf O O O O Hf Hf O O O Hf O Hf O O O Hf Hf O O Hf O O Hf O Hf O O O Hf Hf O O O O O O Hf O O O O O O O O O O O Yb Ti Ti Ti O O O O Ti O O O O O O O Ti O O Yb Ti O", "tags": "01101110110101000101001000100111001000011100110111111101000100000100111121112212122111121122111111222112222212221121222222121221111122122212111111111111111111111111111", "positions_angstrom": [[2.528, 2.356, 7.798], [2.808, 9.176, 10.309], [9.371, 0.726, 10.585], [9.384, 2.866, 5.526], [2.758, 2.195, 12.343], [0.047, 5.727, 12.654], [8.93, 9.698, 18.332], [5.701, 1.542, 8.184], [4.16, 1.146, 10.136], [1.687, 8.074, 9.903], [9.777, 0.232, 5.795], [1.493, 6.696, 10.731], [1.121, 2.605, 8.572], [7.378, 0.404, 14.399], [4.651, 5.591, 5.256], [5.046, 5.304, 8.41], [5.757, 1.38, 6.571], [9.479, 9.745, 9.894], [10.267, 6.33, 7.611], [1.313, 4.119, 11.259], [6.161, 8.542, 7.913], [0.676, 4.146, 8.416], [5.65, 2.223, 12.962], [8.3, 8.687, 6.244], [2.06, 7.514, 8.396], [2.782, 2.344, 6.18], [6.387, 4.521, 12.005], [6.246, 7.569, 5.47], [6.214, 5.723, 7.378], [8.284, 9.067, 10.77], [0.327, 8.911, 10.176], [0.466, 5.487, 11.118], [2.756, 3.814, 5.492], [6.211, 10.37, 6.096], [6.495, 2.175, 10.543], [10.495, 1.789, 7.731], [9.468, 9.701, 8.25], [2.093, 6.323, 6.087], [4.251, 1.66, 5.958], [5.319, 9.185, 10.186], [1.307, 1.958, 10.034], [6.94, 7.113, 10.072], [6.706, 8.83, 6.416], [8.045, 3.649, 6.112], [4.081, 10.094, 10.698], [8.28, 2.721, 12.195], [3.29, 5.213, 6.074], [8.454, 6.89, 12.283], [8.103, 9.934, 15.564], [4.673, 6.673, 9.205], [6.693, 2.978, 11.93], [5.154, 3.895, 9.284], [8.434, 0.38, 13.149], [6.247, 7.918, 12.516], [1.117, 7.121, 7.125], [9.183, 1.385, 12.074], [1.428, 1.684, 5.531], [7.371, 4.934, 5.284], [9.78, 4.975, 8.377], [1.387, 2.542, 11.556], [6.162, 5.963, 5.773], [6.855, 2.518, 6.136], [9.676, 9.382, 6.679], [8.59, 4.231, 7.552], [10.389, 1.69, 6.099], [5.742, 7.891, 9.312], [3.717, 4.89, 7.605], [0.492, 8.458, 6.434], [7.49, 7.825, 11.414], [9.712, 5.339, 10.002], [5.263, 2.256, 9.528], [9.872, 8.338, 18.106], [3.628, 9.129, 23.744], [2.002, 1.762, 16.156], [2.514, 9.363, 15.892], [3.922, 4.305, 16.248], [1.879, 2.728, 23.314], [1.879, 7.977, 23.312], [7.2, 2.956, 16.73], [7.13, 6.688, 23.68], [10.235, 4.772, 17.377], [3.628, 5.313, 22.213], [5.379, 7.976, 23.312], [3.616, 0.154, 20.022], [7.068, 0.545, 20.039], [0.189, 1.882, 12.446], [7.056, 5.532, 20.092], [0.132, 0.064, 22.213], [8.52, 1.508, 17.444], [0.222, 5.473, 20.094], [0.126, 3.879, 23.737], [5.377, 9.444, 21.924], [2.09, 1.451, 19.547], [5.266, 1.313, 19.516], [8.779, 5.739, 16.275], [8.892, 5.031, 19.317], [3.554, 9.357, 17.63], [3.77, 2.695, 19.855], [0.13, 6.689, 23.68], [3.63, 1.439, 23.686], [1.879, 4.193, 21.922], [4.96, 8.467, 13.971], [5.438, 6.736, 19.606], [8.881, 9.448, 21.92], [1.881, 1.466, 21.732], [8.882, 6.718, 21.726], [8.879, 2.726, 23.307], [0.13, 9.131, 23.738], [8.898, 1.199, 19.517], [7.126, 3.877, 23.733], [5.375, 1.464, 21.726], [7.13, 1.438, 23.677], [3.81, 4.11, 18.37], [1.882, 6.631, 19.605], [5.379, 6.716, 21.728], [5.177, 0.073, 17.845], [5.377, 2.727, 23.307], [8.878, 4.196, 21.919], [8.884, 1.468, 21.724], [0.128, 5.312, 22.212], [1.881, 6.715, 21.729], [7.129, 0.061, 22.211], [0.248, 0.624, 19.992], [3.629, 3.88, 23.74], [3.072, 8.079, 13.632], [7.128, 5.313, 22.212], [3.629, 0.062, 22.218], [8.987, 3.113, 19.506], [7.597, 4.442, 15.23], [5.198, 6.429, 14.551], [7.733, 4.661, 17.681], [0.593, 8.078, 19.087], [1.882, 9.441, 21.92], [8.88, 7.979, 23.308], [6.347, 8.277, 19.013], [3.628, 6.688, 23.684], [0.129, 1.438, 23.684], [5.376, 4.194, 21.918], [3.68, 5.453, 20.08], [7.129, 9.129, 23.737], [2.535, 6.565, 15.813], [4.164, 10.199, 12.338], [8.232, 7.055, 14.843], [0.322, 8.449, 13.784], [2.163, 2.814, 17.948], [6.699, 9.216, 17.268], [9.79, 7.025, 13.679], [9.556, 10.498, 16.521], [4.098, 1.371, 13.242], [0.253, 0.955, 15.684], [2.179, 0.362, 17.835], [2.198, 5.418, 18.037], [3.459, 7.882, 18.974], [1.806, 8.092, 14.889], [10.436, 8.824, 16.64], [7.158, 1.802, 15.136], [3.509, 1.365, 14.943], [8.863, 7.056, 17.956], [5.628, 2.776, 18.041], [1.383, 3.523, 15.446], [4.957, 8.345, 16.265], [4.299, 6.033, 16.111], [5.071, 5.802, 17.844], [0.086, 6.149, 15.274], [6.923, 5.728, 13.552], [1.254, 5.023, 16.368], [5.939, 10.196, 14.255]]}, "structure_after_r2SCAN": {"cell_angstrom": [10.5, 10.5, 29.0], "elements": "O O O O O O O O O Si O O Si Si O Si Si Si O O O O O O O Si O O O O O Si O O O O O O O O O O Si Si Si O Si O O O Si O O O Si Si O O Si Si Si O Si O Si Si O O Si O Si Si O Hf O O Hf Hf Hf O O Hf Hf O O O O Hf O O O O Hf Hf Hf Hf Hf O O O O Hf Hf O O O Hf O Hf O O O Hf Hf O O Hf O O Hf O Hf O O O Hf Hf O O O O O O Hf O O O O O O O O O O O Yb Ti Ti Ti O O O O Ti O O O O O O O Ti O O Yb Ti O", "tags": "01101110110101000101001000100111001000011100110111111101000100000100111121112212122111121122111111222112222212221121222222121221111122122212111111111111111111111111111", "positions_angstrom": [[2.528, 2.356, 7.798], [2.855, 9.236, 10.349], [9.702, 0.919, 10.473], [9.384, 2.866, 5.526], [3.058, 2.474, 12.273], [-0.138, 5.654, 12.664], [9.968, 10.03, 18.074], [5.701, 1.542, 8.184], [4.396, 1.178, 10.29], [1.703, 8.147, 9.912], [9.777, 0.232, 5.795], [1.386, 6.824, 10.816], [1.121, 2.605, 8.572], [7.87, 0.551, 14.321], [4.651, 5.591, 5.256], [5.046, 5.304, 8.41], [5.757, 1.38, 6.571], [9.573, 9.933, 9.835], [10.267, 6.33, 7.611], [1.414, 4.272, 11.242], [6.161, 8.542, 7.913], [0.676, 4.146, 8.416], [6.038, 2.365, 12.78], [8.3, 8.687, 6.244], [2.06, 7.514, 8.396], [2.782, 2.344, 6.18], [6.842, 4.708, 11.885], [6.246, 7.569, 5.47], [6.214, 5.723, 7.378], [8.194, 9.521, 10.576], [0.359, 9.02, 10.158], [0.418, 5.531, 11.13], [2.756, 3.814, 5.492], [6.211, 10.37, 6.096], [6.788, 2.354, 10.37], [10.495, 1.789, 7.731], [9.468, 9.701, 8.25], [2.093, 6.323, 6.087], [4.251, 1.66, 5.958], [5.366, 9.148, 10.227], [1.501, 2.072, 10.04], [7.157, 7.277, 10.076], [6.706, 8.83, 6.416], [8.045, 3.649, 6.112], [4.185, 10.091, 10.774], [8.637, 2.864, 12.023], [3.29, 5.213, 6.074], [8.978, 7.537, 12.058], [8.803, 10.211, 15.438], [4.797, 6.648, 9.285], [7.06, 3.15, 11.76], [5.158, 3.904, 9.291], [8.818, 0.49, 12.996], [6.614, 8.099, 12.52], [1.117, 7.121, 7.125], [9.537, 1.532, 11.972], [1.428, 1.684, 5.531], [7.371, 4.934, 5.284], [9.78, 4.975, 8.377], [1.644, 2.712, 11.531], [6.162, 5.963, 5.773], [6.855, 2.518, 6.136], [9.676, 9.382, 6.679], [8.59, 4.231, 7.552], [10.389, 1.69, 6.099], [5.847, 7.888, 9.34], [3.717, 4.89, 7.605], [0.492, 8.458, 6.434], [7.703, 8.184, 11.316], [9.702, 5.337, 9.998], [5.415, 2.294, 9.544], [10.79, 8.635, 17.67], [4.645, 9.336, 23.536], [2.804, 2.176, 16.072], [3.696, 9.409, 15.363], [4.752, 4.385, 16.15], [2.896, 2.936, 23.106], [2.897, 8.185, 23.104], [7.989, 3.198, 16.52], [8.148, 6.896, 23.472], [11.101, 5.406, 17.364], [4.646, 5.521, 22.006], [6.397, 8.184, 23.104], [4.6, 0.312, 19.842], [8.073, 0.766, 19.842], [0.515, 1.988, 12.446], [8.11, 5.671, 19.891], [1.15, 0.271, 22.005], [9.358, 1.812, 17.253], [1.239, 5.674, 19.94], [1.144, 4.086, 23.53], [6.395, 9.651, 21.716], [3.064, 1.56, 19.36], [6.241, 1.418, 19.283], [9.587, 5.992, 16.075], [9.979, 5.084, 19.17], [4.496, 9.528, 17.302], [4.738, 2.803, 19.674], [1.147, 6.897, 23.472], [4.648, 1.646, 23.478], [2.897, 4.4, 21.714], [5.342, 8.607, 14.029], [6.491, 6.809, 19.436], [9.899, 9.655, 21.712], [2.899, 1.674, 21.524], [9.9, 6.926, 21.518], [9.896, 2.934, 23.099], [1.147, 9.338, 23.53], [9.911, 1.346, 19.325], [8.144, 4.085, 23.525], [6.393, 1.672, 21.518], [8.148, 1.645, 23.469], [4.716, 4.25, 18.267], [2.848, 6.875, 19.392], [6.396, 6.923, 21.521], [6.156, 0.126, 17.655], [6.395, 2.935, 23.099], [9.896, 4.403, 21.711], [9.902, 1.675, 21.516], [1.146, 5.52, 22.004], [2.899, 6.922, 21.521], [8.147, 0.268, 22.003], [1.246, 0.712, 19.821], [4.647, 4.088, 23.532], [3.584, 7.851, 13.341], [8.146, 5.52, 22.004], [4.647, 0.27, 22.01], [10.297, 3.226, 19.293], [8.303, 4.73, 15.085], [5.854, 6.529, 14.415], [8.779, 4.773, 17.521], [1.429, 8.102, 18.636], [2.899, 9.649, 21.712], [9.898, 8.187, 23.1], [7.309, 8.409, 18.936], [4.646, 6.895, 23.476], [1.147, 1.646, 23.476], [6.394, 4.401, 21.71], [4.655, 5.665, 19.892], [8.147, 9.336, 23.529], [3.367, 6.821, 15.74], [4.364, 10.257, 12.411], [8.894, 7.312, 14.673], [0.996, 8.688, 13.499], [2.993, 3.024, 17.927], [7.672, 9.139, 17.091], [10.286, 7.38, 13.433], [10.334, 10.886, 16.257], [4.45, 1.57, 13.032], [1.083, 1.386, 15.535], [3.187, 0.576, 17.525], [3.16, 5.597, 17.889], [4.321, 8.113, 18.671], [2.441, 8.203, 14.629], [11.393, 9.235, 16.27], [7.722, 2.002, 14.982], [4.172, 1.667, 14.791], [9.52, 7.626, 17.358], [6.526, 2.944, 17.89], [2.108, 3.922, 15.411], [5.869, 8.334, 16.175], [5.117, 6.151, 16.029], [6.054, 5.879, 17.687], [0.889, 6.551, 15.068], [7.602, 5.952, 13.333], [2.083, 5.458, 16.26], [6.484, 10.269, 14.213]]}, "run_times": ["melt and quench of 2 cells with the learned potential PET-MAD, 64 runs (167 atoms): 2,597 to 5,814 s each on 4 vCPUs (AMD EPYC, Intel Xeon).", "r²SCAN relaxation in VASP, 128 runs (167 atoms): 1,083 to 16,173 s each on 16 vCPUs (AMD EPYC, Intel Xeon).", "HSE06 single point in VASP, 4 runs (167 atoms): 1,856 to 2,210 s each on 16 vCPUs (AMD EPYC, Intel Xeon)."]}